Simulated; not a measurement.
{"formula": "Ba3Sr12Ca", "space_group": "P4/mmm", "property": "electric field gradients and quadrupole couplings", "method": {"name": "r²SCAN", "program": "dft", "known_error": "In our tests on 74 crystals, none a known magnet or with a U, 83 quadrupole couplings lay typically 10% from the measured ones, but small ones can be far off, and in four salts with nearly degenerate d orbitals Fe's Mössbauer splittings were mostly 1.6 to 3 times too large."}, "notes": ["The gradients are for atoms at rest. Vzz is the tensor's principal value of largest size. A coupling is the size of eQVzz/h, for the isotope's tabulated quadrupole moment Q (Stone, IAEA, INDC(NDS)-0833, 2021). A site's number counts its element's sites in the structure's order."], "caution": "Some of these results are doubtful; see the notes after them.", "structure": {"cell": {"a": 6.092, "c": 25.141}, "sites": [["Ba", "1a", 0, 0, 0], ["Ba", "2g", 0, 0, 0.2561], ["Sr", "1c", 0.5, 0.5, 0], ["Sr", "1d", 0.5, 0.5, 0.5], ["Sr", "2h", 0.5, 0.5, 0.2569], ["Sr", "4i", 0, 0.5, 0.1282], ["Sr", "4i", 0, 0.5, 0.3838], ["Ca", "1b", 0, 0, 0.5]], "relaxed_in": "r²SCAN", "starting_structure": "a calculated one from the Alexandria database"}, "values": {"sites": {"Ba1": {"Vzz_1e21_V_per_m2": -0.13, "asymmetry": 0.0, "Vzz_axis": "along c", "isotope": "137Ba", "quadrupole_coupling_size_MHz": 0.734, "highest_NQR_line_MHz": 0.367}, "Ba2": {"Vzz_1e21_V_per_m2": -0.09, "asymmetry": 0.0, "Vzz_axis": "along c", "isotope": "137Ba", "quadrupole_coupling_size_MHz": 0.54, "highest_NQR_line_MHz": 0.27}, "Sr1": {"Vzz_1e21_V_per_m2": -1.31, "asymmetry": 0.0, "isotope": "87Sr", "quadrupole_coupling_size_MHz": 9.68, "highest_NQR_line_MHz": 1.61}, "Sr2": {"Vzz_1e21_V_per_m2": 1.49, "asymmetry": 0.0, "isotope": "87Sr", "quadrupole_coupling_size_MHz": 11.0, "highest_NQR_line_MHz": 1.83}, "Sr3": {"Vzz_1e21_V_per_m2": -1.79, "asymmetry": 0.0, "isotope": "87Sr", "quadrupole_coupling_size_MHz": 13.2, "highest_NQR_line_MHz": 2.2}, "Sr4": {"Vzz_1e21_V_per_m2": 0.29, "asymmetry": 0.75, "isotope": "87Sr", "quadrupole_coupling_size_MHz": 2.14, "highest_NQR_line_MHz": 0.34}, "Sr5": {"Vzz_1e21_V_per_m2": -0.06, "asymmetry": 0.51, "isotope": "87Sr", "quadrupole_coupling_size_MHz": 0.41, "highest_NQR_line_MHz": 0.067}, "Ca": {"Vzz_1e21_V_per_m2": -0.08, "asymmetry": 0.0, "isotope": "43Ca", "quadrupole_coupling_size_MHz": 0.075, "highest_NQR_line_MHz": 0.016}}}, "ground_state": {"method": "r²SCAN", "program": "dft", "energy_above_hull_meV_per_atom": 22, "magnetic_order": "ferromagnetic", "kind_of_order_is_decided_in_this_method": false}, "notes_on_the_results": {"notes": ["The run for the nuclei lost most of the crystal's weak moments, so its values aren't those of the magnetic state.", "At Ba1, a coarser mesh of k-points changes the gradient by 19%.", "At Ba2, a coarser mesh of k-points changes the gradient by 27%.", "At Sr1, Sr2, Sr3, Sr4, Sr5 and Ca, a coarser mesh of k-points may change the gradient by up to a quarter, or by 0.04 × 10²¹ V/m² where it is small.", "The remaining notes are on the crystal's structure and ground state.", "The magnetic order is undecided, since a rougher run with opposed spins, which are slight within the atomic spheres, ended near or below parallel spins and wasn't followed up. DFT often gives a metal weak moments that the real one lacks, so this one's may not be real."]}, "run_times": {"this_property": ["r²SCAN single point with electric field gradients, 2 runs (16 atoms, spin-polarised): 2.7 min (98 k-points) and 7.3 min (256 k-points) on 16 vCPUs."]}}